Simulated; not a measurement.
{"formula": "In6GeBr8", "space_group": "R-3", "property": "relaxed structure and formation energy", "method": {"name": "r²SCAN+rVV10", "program": "dft"}, "notes": ["The hull is built from a list of measured and predicted phases of these elements, in the same method. Most of those were relaxed by a learned potential and then loosely by DFT, which in a few left the potential's cell as it was.", "A label such as Br1 counts that element's sites, in the structure's order.", "The formation energy is relative to fcc In, diamond Ge and solid Br₂.", "Our list of phases has no other structure of this formula, so none was compared.", "The gap of a halide in r²SCAN+rVV10 is typically 25 to 35% too narrow, by our tests."], "caution": "Some of these results are doubtful; see the notes after them.", "structure": {"cell": {"a": 9.746, "c": 18.346}, "sites": [["In", "18f", 0.0147, 0.3975, 0.9206], ["Ge", "3a", 0, 0, 0], ["Br", "6c", 0, 0, 0.3012], ["Br", "18f", -0.0121, 0.2291, 0.0861]], "relaxed_in": "r²SCAN+rVV10", "before_relaxation": {"source": "a calculated one from the Alexandria database", "space_group": "R-3", "cell": {"a": 10.002, "c": 18.909}, "sites": [["In", "18f", 0.0294, 0.3958, 0.9259], ["Ge", "3a", 0, 0, 0], ["Br", "6c", 0, 0, 0.3232], ["Br", "18f", 0.0004, 0.2345, 0.0845]]}}, "values": {"formation_energy_eV_per_atom": -0.666, "energy_above_hull_meV_per_atom": 101, "cohesive_energy_eV_per_atom": 2.79, "band_gap_eV": 2.48, "gap_is_direct": false, "least_direct_gap_eV": 2.51, "density_g_per_cm3": 4.62, "volume_Å3_per_atom": 33.53, "magnetic_order": "none", "dimensions_of_bonding": 3, "is_polar": false, "nearest_neighbours_Å": {"Ge–Br": 2.79, "In–Br": 3.02}, "neighbours": {"In": "5 Br at 3.02 to 3.49 Å and 1 In at 3.62 Å [2 more Br at 3.65 to 3.74 Å]", "Ge": "6 Br at 2.79 Å [GeBr₆ octahedron]", "Br1": "3 In at 3.02 Å", "Br2": "1 Ge at 2.79 Å and 4 In at 3.14 to 3.49 Å"}, "lowest_mixture_of_other_formulas": [{"formula": "In7Br9", "space_group": "Pa-3", "share_of_atoms": 0.889, "formation_energy_eV_per_atom": -0.812, "structure_is_from": "the Materials Project"}, {"formula": "Ge", "share_of_atoms": 0.067}, {"formula": "InBr3", "space_group": "C2/m", "share_of_atoms": 0.044, "formation_energy_eV_per_atom": -1.007, "structure_is_from": "the Materials Project"}], "energy_above_that_mixture_meV_per_atom": 101}, "notes_on_the_results": {"notes": ["DFT reaches this structure both by itself and after a learned potential has taken the relaxation's first steps. No distortion of lower symmetry was looked for, except any that an order of spins or orbitals brings, so the crystal may be unstable against one.", "The crystal's relaxation moved far from the starting structure.", "Through its 5 Br, In shares a face with 1 Ge, edges with 3 In, and corners with 8 In (In–Br–In 84 to 166°) and 1 Ge. Through its 6 Br, Ge shares faces with 6 In, and corners with 6 In.", "No moments survive from a start with parallel spins.", "The band gap is indirect, from a point near k = (0.16, 0.33, 0.85) to a point near k = (0.38, 0.27, 0.05). At their nearest, the two edges' k-points lie 0.18 Å⁻¹ apart. The least direct gap lies at a point near k = (0.4, 0.23, 0.06). Here k is in the reciprocal axes of the conventional cell."], "on_the_method": {"known_error": "On compounds with a large volume per atom in our tests, it missed measured formation enthalpies by 0.06 eV per atom and volumes by 1.7% on average. Its competing phases and elements may have used any of our builds. Put on one zero, their energies agreed within 0.13 meV per atom in nine of ten, but about one magnetic run in fifty ended in another state."}}, "run_times": {"relaxation_and_ground_state": ["The learned potential PET-MAD, first guess at the structure, which DFT may not use (15 atoms): 9 s on 4 vCPUs (AMD EPYC).", "r²SCAN+rVV10 single point (15 atoms, 3×3×3 k-mesh, spin-polarised): 22 s on 4 vCPUs (Intel Xeon).", "r²SCAN+rVV10 single point (15 atoms, 3×3×3 k-mesh, spin-polarised): 12 s on 16 vCPUs (Intel Xeon).", "r²SCAN+rVV10 relaxation, 3 runs (15 atoms): from 8 s (3×3×3 k-mesh, 7 steps) to 10 s (80 k-points, 2 steps) on 16 vCPUs (Intel Xeon), summing to 28 s.", "r²SCAN+rVV10 single point with band energies, 4 runs (15 atoms, 3×3×3 k-mesh): from 13 s (bands at 62 k-points) to 29 s (bands at 44 k-points) on 16 vCPUs (Intel Xeon), summing to 73 s.", "Together these used 32 vCPU-minutes."]}}